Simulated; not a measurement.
{"formula": "Ba3PtAl10O20", "space_group": "C2/m", "property": "electronic permittivity and Born charges", "method": {"name": "HSE06 perturbation theory, with the ions held, on the structure from r²SCAN", "program": "dft", "known_error": "In our tests of HSE06 on 19 crystals without moments, the electronic permittivity was typically 2% from the measured one, and at worst 35% too low."}, "notes": ["The indices and the reflectance, at normal incidence, hold well below the gap and above the vibrations, and the polarisability is by Clausius and Mossotti's relation. A single permittivity is a mean over directions, and the single index and the reflectance follow from the mean electronic permittivity. The principal indices are listed lowest first, and the birefringence is their spread.", "Tensors have x along a and y in the plane of a and b, and a Born tensor is that of the atom at its site's listed position, with a row for each direction of the field. An element's sites are numbered in the structure's order.", "The structure's stability wasn't tested in HSE06.", "The values leave out spin–orbit coupling.", "The remaining notes are on the crystal's structure and ground state.", "In our tests on compounds of Rh, Ir, Pd, Pt or Au with oxygen or a halogen, the gap in r²SCAN was typically 30 to 50% narrower than HSE06's, which may itself be too wide."], "structure": {"cell": {"a": 15.602, "b": 11.342, "c": 5.053, "beta": 108.05}, "sites": [["Ba", "2a", 0, 0, 0], ["Ba", "4i", 0.2771, 0, 0.2565], ["Pt", "2b", 0, 0.5, 0], ["Al", "4h", 0, 0.3642, 0.5], ["Al", "8j", 0.1358, 0.2862, 0.1639], ["Al", "8j", 0.1471, 0.1399, 0.6602], ["O", "4i", 0.1068, 0, 0.5323], ["O", "4i", 0.4361, 0, 0.5933], ["O", "8j", 0.0702, 0.3741, 0.8804], ["O", "8j", 0.0856, 0.2549, 0.4328], ["O", "8j", 0.1382, 0.1515, 0.9976], ["O", "8j", 0.2385, 0.3562, 0.3082]], "relaxed_in": "r²SCAN", "starting_structure": "a guess, made by putting other elements into another crystal's structure, and relaxing or resizing it with learned potentials"}, "values": {"electronic_permittivity": 3.1, "refractive_index": 1.76, "principal_refractive_indices": [1.742, 1.747, 1.788], "birefringence": 0.046, "reflectance_below_the_gap": 0.076, "electronic_polarisability_Å3_per_formula_unit": 41.7, "electronic_permittivity_tensor": [[3.04, 0, -0.03], [0, 3.05, 0], [-0.03, 0, 3.19]], "born_charges_e": [{"site": "Ba1", "mean": 2.75, "tensor": [[2.94, 0, 0.2], [0, 2.56, 0], [0.24, 0, 2.73]]}, {"site": "Ba2", "mean": 2.75, "tensor": [[2.99, 0, 0.18], [0, 2.33, 0], [0.31, 0, 2.93]]}, {"site": "Pt", "mean": 2.54, "tensor": [[2.11, 0, -0.44], [0, 2.54, 0], [-0.67, 0, 2.97]]}, {"site": "Al1", "mean": 2.95, "tensor": [[2.65, 0, -0.59], [0, 2.81, 0], [-0.5, 0, 3.38]]}, {"site": "Al2", "mean": 2.67, "tensor": [[2.62, -0.23, 0.33], [-0.28, 2.84, -0.28], [0.07, -0.06, 2.55]]}, {"site": "Al3", "mean": 2.67, "tensor": [[2.6, -0.14, -0.07], [-0.17, 2.78, -0.07], [-0.04, -0.06, 2.64]]}, {"site": "O1", "mean": -1.95, "tensor": [[-1.58, 0, -0.12], [0, -2.32, 0], [-0.12, 0, -1.97]]}, {"site": "O2", "mean": -1.83, "tensor": [[-1.46, 0, -0.23], [0, -1.29, 0], [-0.17, 0, -2.76]]}, {"site": "O3", "mean": -1.75, "tensor": [[-1.7, 0.68, -0.02], [0.69, -1.8, 0.01], [0.14, -0.05, -1.74]]}, {"site": "O4", "mean": -1.92, "tensor": [[-1.87, 0.4, 0.25], [0.46, -2.02, 0.26], [0.15, 0.34, -1.88]]}, {"site": "O5", "mean": -2.02, "tensor": [[-1.82, 0.24, 0.14], [0.15, -2.19, -0.16], [0.15, -0.17, -2.04]]}, {"site": "O6", "mean": -1.93, "tensor": [[-2.4, -0.15, -0.19], [-0.02, -1.64, -0.06], [-0.12, -0.11, -1.74]]}]}, "ground_state": {"method": "r²SCAN", "program": "dft", "energy_above_hull_meV_per_atom": 0, "magnetic_order": "none"}, "run_times": {"this_property": ["HSE06 single point (34 atoms, 9 k-points): 28 s on 16 vCPUs (Intel Xeon).", "HSE06 DFPT permittivity and Born charges with their ground state (34 atoms, 9 k-points, further k-points of its own for the field's response): 2.4 min on 16 vCPUs (Intel Xeon).", "Together these used 46 vCPU-minutes."]}}